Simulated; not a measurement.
{"formula": "Pb3CuO4", "space_group": "Cmcm", "property": "relaxed structure and formation energy", "method": {"name": "r²SCAN+rVV10", "program": "dft", "known_error": "On layered crystals in our tests, it missed measured formation enthalpies by 0.08 eV per atom and volumes by 1.9% on average. Its competing phases and elements may have used any of our builds. Put on one zero, their energies agreed within 0.13 meV per atom in nine of ten, but about one magnetic run in fifty ended in another state."}, "notes": ["A learned potential took the relaxation's first steps, and DFT finished it. No distortion of lower symmetry was looked for, except any that an order of spins or orbitals brings, so the crystal may be unstable against one.", "The values with spin–orbit coupling rest on a further run, with no atom moved and the spins started along c. All the others leave it out. In our tests on four compounds of Pb, formation energies lay 0.12 eV per atom below measured enthalpies on average without the coupling, and 0.03 below with it.", "The hull is built from a list of measured and predicted phases of these elements, in the same method. Most of those were relaxed by a learned potential and then loosely by DFT, which in a few left the potential's cell as it was.", "In our tests the cohesive energies of 22 transition metals missed by 0.4 eV per atom on average, and a compound carries its elements' errors in proportion.", "Without spin–orbit coupling, which lowers free atoms of Tl, Pb, Bi and Po, the cohesive energy is too high.", "A label such as Pb1 counts that element's sites, in the structure's order.", "The formation energy is relative to fcc Pb, fcc Cu and O₂ molecules.", "r²SCAN binds monovalent Cu in oxides too weakly against divalent Cu and the metal, by about 0.1 eV for each Cu atom in our test against measurement. So it makes Cu₂O unstable against CuO and Cu, though the real one is stable.", "Its gap is called direct or indirect in the zone of the magnetic cell, which is twice as large as the crystal's primitive cell and folds its bands.", "Without a U, the gap in r²SCAN+rVV10 of a compound with moments on an open d shell can be several times too narrow.", "r²SCAN+rVV10 can choose the wrong magnetic order, or give one to a crystal that really has none."], "values": {"formation_energy_eV_per_atom": -1.075, "energy_above_hull_meV_per_atom": 79, "cohesive_energy_eV_per_atom": 4.18, "band_gap_eV": 1.09, "gap_is_direct": false, "least_direct_gap_eV": 1.24, "density_g_per_cm3": 7.7, "volume_Å3_per_atom": 20.19, "magnetic_order": "antiferromagnetic", "kind_of_order_is_decided_in_this_method": true, "net_moment_μB_per_formula_unit": 0.0, "formation_energy_with_spin_orbit_eV_per_atom": -0.988, "band_gap_with_spin_orbit_eV": 1.08, "dimensions_of_bonding": 2, "is_polar": false, "nearest_neighbours_Å": {"Cu–O": 1.9, "Pb–O": 2.28}, "neighbours": {"Pb1": "4 O (2 at 2.31 and 2 at 2.36 Å) and 1 Cu at 3.06 Å [PbO₄, all to one side, with angles of 73, 114 and 117°]", "Pb2": "4 O (1 at 2.28 and 3 at 2.31 Å) [PbO₄, all to one side, with angles of 72, 75, 115 and 117°]", "Cu": "4 O (2 at 1.90 and 2 at 1.98 Å) and 5 Pb (1 at 3.06 and 4 at 3.15 Å) [CuO₄ square]", "O1": "2 Cu at 1.98 Å (165° apart) and 2 Pb at 2.31 Å", "O2": "4 Pb (2 at 2.28 and 2 at 2.31 Å)", "O3": "1 Cu at 1.90 Å and 3 Pb (2 at 2.31 and 1 at 2.36 Å)"}, "shortest_distances_of_other_pairs_Å": {"Pb–Pb": 3.69, "Cu–Cu": 3.93}, "lowest_mixture_of_other_formulas": [{"formula": "PbO", "space_group": "P4/nmm", "share_of_atoms": 0.75, "formation_energy_eV_per_atom": -1.271, "structure_is_from": "the Materials Project"}, {"formula": "CuO", "space_group": "C2/c", "share_of_atoms": 0.25, "formation_energy_eV_per_atom": -0.803, "structure_is_from": "the Materials Project"}], "energy_above_that_mixture_meV_per_atom": 79}, "structure": {"cell": {"a": 3.933, "b": 21.225, "c": 7.74}, "sites": [["Pb", "4c", 0, 0.0473, 0.25], ["Pb", "8f", 0, 0.3351, 0.5067], ["Cu", "4c", 0, 0.9032, 0.25], ["O", "4c", 0, 0.3909, 0.25], ["O", "4c", 0, 0.6041, 0.25], ["O", "8f", 0, 0.1079, 0.5059]], "relaxed_in": "r²SCAN+rVV10", "before_relaxation": {"source": "a calculated one from the Alexandria database", "space_group": "Pmmn", "origin_choice": 2, "cell": {"a": 4.022, "b": 7.926, "c": 10.831}, "sites": [["Pb", "2a", 0.25, 0.25, 0.0944], ["Pb", "4e", 0.25, 0.5061, 0.6735], ["Cu", "2b", 0.25, 0.75, 0.1962], ["O", "2a", 0.25, 0.25, 0.7827], ["O", "2b", 0.25, 0.75, 0.7918], ["O", "4e", 0.25, 0.5104, 0.2143]]}}, "notes_on_the_results": {"notes": ["The crystal's relaxation began in space group Pmmn with 16 atoms in the primitive cell, and didn't keep that symmetry.", "Through its 4 O, Pb1 shares edges with 4 Pb, and corners with 2 Pb (Pb–O–Pb 117°) and 2 Cu. Through its 4 O, Pb2 shares edges with 2 Pb and 2 Cu, and corners with 4 Pb (Pb–O–Pb 111 to 118°). Through its 4 O, Cu shares edges with 4 Pb, and corners with 2 Pb and 2 Cu (Cu–O–Cu 165°).", "The strongest bonds, judged by their lengths, form layers, and the shortest contact between those is Pb–Pb at 4.11 Å.", "Another structure of this formula, one from Alexandria in space group Pmmn, lies 1 meV per atom above the crystal, which counts as a tie, and has nearly the same volume."]}, "run_times": {"relaxation_and_ground_state": ["The learned potential PET-MAD, first guess at the structure, which DFT may not use (16 atoms): 9 s on 4 vCPUs (AMD EPYC).", "r²SCAN+rVV10 single point, 4 runs (16 atoms): from 9 s (60 k-points, light settings) to 44 s (36 k-points, spin-polarised) on 4 vCPUs (Intel Xeon), summing to 2.1 min.", "r²SCAN+rVV10 single point, 13 runs: from 7 s (32 atoms, 30 k-points, spin-polarised, light settings) to 27 s (32 atoms, 96 k-points) on 16 vCPUs, summing to 3.7 min.", "r²SCAN+rVV10 relaxation, 16 runs: from 12 s (32 atoms, 18 k-points, spin-polarised, 2 steps) to 6.8 min (32 atoms, 60 k-points, spin-polarised, 11 steps) on 16 vCPUs, summing to 22 min.", "r²SCAN+rVV10 single point with band energies, 3 runs (32 atoms, spin-polarised): from 11 s (12 k-points, bands at 13 k-points) to 1.7 min (60 k-points, bands at 70 k-points) on 16 vCPUs, summing to 2.4 min.", "r²SCAN+rVV10+SOC single point with band energies (32 atoms, 12 k-points, bands at 13 k-points): 35 s on 16 vCPUs (AMD EPYC).", "Together these used 7.8 vCPU-hours."]}}